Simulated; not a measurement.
{"formula": "LiAgThSe3", "space_group": "Cmcm", "property": "band gap", "method": {"name": "HSE06, without phonons or spin–orbit coupling, but for the values that name the coupling", "program": "dft", "known_error": "In our tests on 80 compounds of Cu or Ag, HSE06 missed the measured gap by 0.35 eV on average, and was usually too narrow."}, "notes": ["The change that spin–orbit coupling makes to the gap is from HSE06 made self-consistent with it.", "Coordinates of k are in the reciprocal axes of the conventional cell."], "structure": {"cell": {"a": 4.193, "b": 13.064, "c": 10.99}, "sites": [["Li", "4c", 0, 0.2579, 0.25], ["Ag", "4c", 0, 0.5254, 0.25], ["Th", "4a", 0, 0, 0], ["Se", "4c", 0, 0.9003, 0.25], ["Se", "8f", 0, 0.3553, 0.563]], "relaxed_in": "r²SCAN+rVV10", "starting_structure": "a calculated one from the Open Quantum Materials Database"}, "values": {"band_gap_eV": 2.41, "gap_type": "indirect", "valence_top_at": "Γ", "conduction_bottom_at": "zone-boundary point k = (0, 1, 0)", "least_direct_gap_eV": 2.66, "least_direct_gap_at": "zone-boundary point k = (0, 1, 0)", "band_gap_with_spin_orbit_eV": 2.36, "least_direct_gap_with_spin_orbit_eV": 2.63}, "ground_state": {"method": "r²SCAN+rVV10", "program": "dft", "energy_above_hull_meV_per_atom": 88, "band_gap_eV": 2.11, "band_gap_with_spin_orbit_eV": 2.06, "magnetic_order": "none"}, "run_times": {"this_property": ["HSE06 single point with band energies (12 atoms, 48 k-points, bands at 1 k-point): 52 s on 16 vCPUs (Intel Xeon).", "HSE06 single point (12 atoms, 12 k-points): 14 s on 16 vCPUs (Intel Xeon).", "HSE06+SOC single point (12 atoms, 12 k-points): 92 s on 16 vCPUs (Intel Xeon).", "Together these used 42 vCPU-minutes."]}}